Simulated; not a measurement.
{"formula": "Ca2Te2O7", "space_group": "Cm", "property": "large polarons", "method": {"name": "r²SCAN, by Fröhlich's model and Feynman's solution of it, from the band masses, the Born charges and the vibrations at Γ", "program": "dft", "known_error": "In our tests on six simple semiconductors and halides, the electrons' coupling lay within 20% of the value that follows from measurements in five (listed by Devreese, arXiv:cond-mat/0004497) and was half of it in CuCl (whose measured phonon we took from memory), and holes, edges of d or f bands and compounds of Pb, Bi or Po weren't tested."}, "notes": ["Spin–orbit coupling is left out. Where an edge is made of the levels of Te, other than s levels, it can change that carrier's mass severalfold, and the other values change with the mass.", "Masses are in electron masses, at the polar phonons' energy from each band edge, and α is the Fröhlich coupling. The model leaves out short-range forces, which can trap a carrier whatever its α.", "Here k is in the reciprocal vectors of the cell that is given.", "The remaining notes are on the crystal's structure and ground state.", "The gap in r²SCAN is typically 20 to 30% too narrow, by our tests."], "caution": "Some of these results are doubtful; see the notes after them.", "values": {"electron_frohlich_coupling": 4.21, "electron_polaron_binding_meV": 222, "electron_polaron_mass_m_e": 4.0, "hole_frohlich_coupling": 6.66, "hole_polaron_binding_meV": null, "hole_polaron_mass_m_e": null, "mean_longitudinal_polar_phonon_meV": 50}, "structure": {"cell": {"a": 7.392, "b": 8.437, "c": 5.11, "beta": 90.26}, "sites": [["Ca", "4b", 0, 0.2255, 0], ["Te", "2a", 0.2151, 0, 0.5255], ["Te", "2a", 0.7038, 0, 0.4677], ["O", "2a", 0.0991, 0, 0.2062], ["O", "2a", 0.4375, 0, 0.3232], ["O", "2a", 0.9701, 0, 0.6762], ["O", "4b", 0.2436, 0.3367, 0.2315], ["O", "4b", 0.2705, 0.1761, 0.7262]], "relaxed_in": "r²SCAN", "starting_structure": "a calculated one from the Alexandria database"}, "ground_state": {"method": "r²SCAN", "program": "dft", "energy_above_hull_meV_per_atom": 64, "magnetic_order": "none"}, "notes_on_the_results": {"notes": ["ε∞ is 3.70 and ε₀ is 19.2, and 1/ε∞ − 1/ε₀, as a mean over directions, is 0.210. The longitudinal polar modes that screen most lie between 17 and 100 meV. One mean stands for them only roughly.", "Electrons, at the zone-boundary point k = (0.5, 0.5, 0): the conductivity mass is 1.4, and α uses ⟨√m⟩² = 1.3. Summed over the polar modes, α is 4.21, and with a mean phonon of 50 meV the length √(ħ/2mω) is 7.6 Å. The polaron is bound by 222 meV, and its mass is 4.0.", "Holes, at a point near k = (0, 0.33, 0.5): the conductivity mass is 3.3, and α uses ⟨√m⟩² = 3.3. Summed over the polar modes, α is 6.66, and with a mean phonon of 49 meV the length √(ħ/2mω) is 4.8 Å. The polaron is bound by 374 meV, and its mass is 51. With the band's anisotropy, the coupling adds to the polaron's mass, to first order, as α = 7.85 would in a round band. By direction and band, the masses run from about 1.9 to 15 or more, so one mass stands for them only roughly. The polaron's binding and mass count as no value, since so strongly coupled a carrier may well trap itself and hop, which a large polaron's model doesn't describe.", "Each band within 0.12 eV of an edge is calculated out to 0.4 Å⁻¹ from it, and interpolated smoothly between the calculated directions. The conductivity mass is from the carriers' mean squared speed in those bands, by Boltzmann's weights. Their kT is set to two fifths of the phonons' energy, so that a parabolic band's current would be carried at that energy.", "For the coupling and the range of masses, a band is taken as a parabola in each direction, which understates α and the polaron's mass where it flattens further out. Where it doesn't reach the phonons' energy, the parabola is fitted where it comes nearest to that, and is rough. In the coupling, a split-off band counts by its Boltzmann factor at 300 K, or is left out if it's over 0.04 eV away and flat in some direction. A polaron's mass is the conductivity mass times the factor that Feynman's whole solution gives for the ellipsoid that best fits its band.", "In this method a strain lowers the structure's energy, so it is mechanically unstable, and these values are for it undistorted.", "The remaining notes are on the crystal's structure and ground state.", "The crystal's relaxation moved far from the starting structure."]}, "run_times": {"this_property": ["r²SCAN DFPT Γ-point phonons, permittivity and Born charges with their ground state (11 atoms, 54 k-points, further k-points of its own for the field's response): 29 s on 16 vCPUs (Intel Xeon).", "r²SCAN single point with band energies, 2 runs (11 atoms, 54 k-points): 21 s (bands at 189 k-points) and 22 s (bands at 197 k-points) on 16 vCPUs (Intel Xeon).", "r²SCAN single point with band energies (11 atoms, 54 k-points, bands at 1 k-point): 14 s on 4 vCPUs (Intel Xeon).", "Together these used 20 vCPU-minutes."]}}